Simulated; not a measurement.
{"formula": "C12H22CaO14", "space_group": "C2", "property": "effective masses", "method": {"name": "r²SCAN+rVV10 without spin–orbit coupling or phonons, as the bare bands' conductivity masses, averaged over each edge's carriers at 300 K", "program": "The DFT code and BoltzTraP2 26.3.1"}, "notes": ["The layers lie in the ab plane.", "A carrier's mass is the harmonic mean over directions.", "The distance to the next band is the least at one k-point, among the states within 0.1 eV of the edge.", "Values are capped at 50 mₑ. A heavier mass is only rough, and the interpolation's noise can make it far too light.", "Coordinates of k are in the reciprocal axes of the conventional cell.", "The remaining notes are on the crystal's structure and ground state.", "The gap in r²SCAN+rVV10 is typically 20 to 30% too narrow, by our tests."], "caution": "Some of these results are doubtful; see the notes after them.", "values": {"electron_mass_mₑ": 5.7, "electron_masses_by_direction_mₑ": {"along b": 3.4, "at 4° from c": 5.0, "at 4° from the normal to the bc plane": 27}, "electron_mass_within_layers_mₑ": 5.9, "electron_density_of_states_mass_mₑ": 5.5, "effective_density_of_conduction_states_at_300_K_per_cm3": 3.2e+20, "conduction_bottom_at": "zone-boundary point k = (1, 0, 0)", "distance_to_the_next_conduction_band_eV": 0.04, "hole_mass_mₑ": 5.5, "hole_masses_by_direction_mₑ": {"along b": 1.9, "at 7° from a": 49, "at 7° from the normal to the ab plane": "over 50"}, "hole_mass_within_layers_mₑ": 3.7, "hole_density_of_states_mass_mₑ": 9.6, "effective_density_of_valence_states_at_300_K_per_cm3": 7.4e+20, "valence_top_at": "zone-boundary point k = (0.5, 0.5, −0.5)", "distance_to_the_next_valence_band_eV": 0.02}, "structure": {"cell": {"a": 15.56, "b": 5.747, "c": 8.988, "beta": 100.54}, "sites": [["Ca", "2a", 0, 0.0054, 0], ["H", "4c", 0.0144, 0.8849, 0.3705], ["H", "4c", 0.0817, 0.5431, 0.0877], ["H", "4c", 0.12, 0.743, 0.8236], ["H", "4c", 0.1151, 0.5696, 0.3626], ["H", "4c", 0.1289, 0.1958, 0.2562], ["H", "4c", 0.1209, 0.9739, 0.4608], ["H", "4c", 0.1163, 0.0625, 0.6648], ["H", "4c", 0.1882, 0.4134, 0.6168], ["H", "4c", 0.2116, 0.9058, 0.1873], ["H", "4c", 0.2242, 0.5286, 0.0865], ["H", "4c", 0.2491, 0.3587, 0.389], ["C", "4c", 0.0801, 0.9279, 0.3529], ["C", "4c", 0.118, 0.7177, 0.2863], ["C", "4c", 0.1201, 0.3129, 0.8392], ["C", "4c", 0.1472, 0.0753, 0.7844], ["C", "4c", 0.2122, 0.7623, 0.2681], ["C", "4c", 0.2467, 0.051, 0.7941], ["O", "4c", 0.064, 0.6771, 0.1435], ["O", "4c", 0.0716, 0.1215, 0.252], ["O", "4c", 0.0956, 0.3185, 0.9651], ["O", "4c", 0.1156, 0.9, 0.8698], ["O", "4c", 0.1248, 0.4842, 0.7541], ["O", "4c", 0.2354, 0.3399, 0.2788], ["O", "4c", 0.2382, 0.3301, 0.5885]], "relaxed_in": "r²SCAN+rVV10", "starting_structure": "a measured one from the Crystallography Open Database"}, "ground_state": {"method": "r²SCAN+rVV10", "program": "dft", "energy_above_hull_meV_per_atom": 182, "magnetic_order": "none"}, "notes_on_the_results": {"notes": ["Holes, whose edge lies at the zone-boundary point k = (0.5, 0.5, −0.5): 1.92 mₑ along b, 48.8 at 7° from a and 350 at 7° from the normal to the ab plane, with a harmonic mean of 5.52. Within the layers the mass runs from 1.92 mₑ along b to 49.4 along a, with a harmonic mean of 3.70. Their density-of-states mass, with all bands and valleys, is 9.56 mₑ. At the edge's own wavevector, the next band lies 0.13 eV lower. Among the states within 0.1 eV of the edge, that vertical distance falls to about 0.02 eV.", "The remaining notes are on the crystal's structure and ground state.", "Its volume ends 6% smaller than in the measured structure from which it began. The calculation leaves out thermal and zero-point expansion."], "on_the_method": {"known_error": "We have no test on bands as narrow as its electrons' and holes', whose masses depend strongly on the functional, and whose real carriers often hop as small polarons."}}, "run_times": {"this_property": ["r²SCAN+rVV10 single point with band energies, 4 runs (49 atoms, 30 k-points): from 22 s (bands at 50 k-points) to 2.8 min (bands at 320 k-points) on 16 vCPUs, summing to 5.8 min.", "BoltzTraP2, band interpolation and Boltzmann transport (49 atoms, 6 bands, 277 irreducible k-points): 3 s on 4 vCPUs (Intel Xeon).", "Together these used 94 vCPU-minutes."]}}